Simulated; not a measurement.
{"formula": "MgHgSn2P4", "space_group": "I-4", "property": "point defect", "of": {"defect": "O on P's site"}, "method": {"name": "r²SCAN+rVV10 supercell at one k-point, searched from several starting structures in PBEsol, corrected for its size, and set against HSE06's band edges", "program": "VASP 6.6.1, with our DFT code for the band edges and the permittivity, and pydefect 0.10.1 for the correction"}, "notes": ["Charges from +1 to −1 were calculated, in a supercell of 48 atoms whose images lie 10.9 Å apart. There, at one mean-value k-point, away from Γ, VASP relaxed nine defect structures with PBEsol, and then, with r²SCAN+rVV10, the best at each charge that the defect held. A relaxation stops, often at its first step in the second functional, once it is predicted to gain under 4 meV more in the first or 8 meV in the second, and that gain is counted. One that runs out of steps may have up to 50 meV left. The size correction (after Kumagai and Oba) uses a static permittivity of 13.6 to 13.9 by axis.", "O₂ is taken as no richer than at 1000 K and 1 bar, and all else is at 0 K.", "Only the nearest neighbours are listed, so longer bonds may be left out.", "The remaining notes are on the crystal's structure and ground state.", "Without spin–orbit coupling, a narrow gap in r²SCAN+rVV10 of a compound of Sb, Te, Hg or Tl can be too wide as well as too narrow."], "caution": "Some of these results are doubtful; see the notes after them.", "values": {"host_band_gap_eV": 1.35, "stable_charges": null, "transition_levels": [{"charges": "+1/0", "above_valence_band_eV": null, "below_conduction_band_eV": null}, {"charges": "0/-1", "above_valence_band_eV": null, "below_conduction_band_eV": null}], "formation_energy_with_fermi_level_at_valence_band_top_eV": {"+1": 1.86, "0": null, "-1": 3.95}, "formation_energy_with_fermi_level_in_mid_gap_eV": null, "growth_for_these_energies": {"favours_the_defect": "most", "chemical_potentials_from_elements_at_0_K_eV": {"O": -4.58, "P": -0.13}, "in_equilibrium_with": ["the phases into which the crystal would decompose, in its place", "elemental Sn", "solid MgP₄ from the Materials Project", "solid MgO from the Materials Project", "solid SnP from our own calculations"]}, "unpaired_electrons": {"+1": 0, "0": 1, "-1": 0}}, "structure": {"cell": {"a": 5.889, "c": 11.505}, "sites": [["Mg", "2a", 0, 0, 0], ["Hg", "2c", 0, 0.5, 0.25], ["Sn", "2b", 0, 0, 0.5], ["Sn", "2d", 0, 0.5, 0.75], ["P", "8g", 0.2457, 0.2527, 0.6237]], "relaxed_in": "r²SCAN+rVV10", "starting_structure": "a calculated one from the Open Quantum Materials Database"}, "ground_state": {"method": "r²SCAN+rVV10", "program": "our DFT code", "energy_above_hull_meV_per_atom": 43, "magnetic_order": "none"}, "notes_on_the_results": {"notes": ["Aligned by the mean electrostatic potential, HSE06's valence-band top lies 0.23 eV below r²SCAN+rVV10's, and its conduction-band bottom 0.13 eV above r²SCAN+rVV10's, whose gap is 0.98 eV with the supercell's settings. These values leave out spin–orbit coupling, which narrows the ground state's gap by 0.02 eV. Unless it is said below, a deep level stays put while those edges move, so its depth changes by that edge's shift.", "At a charge of +1, it has 1 Mg at 2.04 Å and 2 Sn at 2.15 Å, where P had 2 Sn at 2.52 Å, 1 Mg at 2.53 Å and 1 Hg at 2.56 Å (of which 1 Hg is now 3.66 Å away), and lies 0.6 Å off the site. At a charge of −1, it has 1 Mg at 1.93 Å, 1 Sn at 1.98 Å and 1 Hg at 2.66 Å, where P had 2 Sn at 2.52 Å, 1 Mg at 2.53 Å and 1 Hg at 2.56 Å (of which 1 Sn is now 3.03 Å away), and lies 0.9 Å off the site. At a charge of 0 the defect has the localised electron. 30% of its orbital is on one Sn, with 13% on one O and 19% in all on two P nearby. The Sn's bond to O, of 2.15 Å, lengthens by 0.20 Å, and its 3 bonds to P, of 2.53 Å, lengthen by 0.07 Å.", "These energies put the crystal 43 meV per atom above its competing phases of other formulas, so it is taken as level with them, which narrows the chemical potentials' range or fixes them.", "The following capture's numbers are only for information, and aren't settled, since the energy of one of its two charges isn't. At a charge of 0 the defect can capture a hole from the valence-band top, which frees 1.03 eV. The atoms then move, by 4.4 amu^½ Å in mass-weighted distance, and give 0.42 eV to phonons, so the emission peaks at 0.61 eV. Of that relaxation, 0.04 eV is the correction for the cell's size, mostly for the ions' polarisation beyond it. The motion and its forces are only those within the cell. By the forces that set off that motion, the phonons' mean energy is 33 meV, and so the Huang–Rhys factor is 13. That makes the band 0.28 eV wide at half its height in the cold, and 0.37 eV at 300 K. The two states' parabolas cross 0.22 eV up, which is the classical barrier to capture without light. Any error in HSE06's gap passes into these energies.", "At a charge of 0 the electron is loosely trapped. In our tests such ones came out up to 1.1 eV deeper than in HSE06, so that charge's energy and levels aren't settled. That charge may be the lowest in mid-gap, so the energy there isn't settled.", "These numbers aren't settled, and are only for information. The charges that came out stable are +1, 0 and −1. With the Fermi level at the valence-band top, the formation energy came out at 2.89 eV at a charge of 0. A localised carrier's energy is from an orbital of the distorted cell without it, and moves with its band edge from r²SCAN to HSE06. Counted from the valence-band top, the runs put the level (+1/0) at 1.03 eV and the level (0/−1) at 1.06 eV. In mid-gap the formation energy came out at 2.54 eV."], "on_the_method": {"known_error": "Twenty donors' levels were 0.15 eV from measured ones on average, but the seven deeper than 0.1 eV were 0.4 off and the worst 1.4; formation energies were 0.5 eV off for Schottky and Frenkel pairs, nearly all in halides, and a like calculation of neutral oxygen vacancies was 0.8 eV off."}}, "run_times": {"this_property": ["Our DFT code, r²SCAN single point, 2 runs (8 atoms): 6 s (4×4×4 k-mesh) and 10 s (200 k-points) on 4 vCPUs (AMD EPYC).", "Our DFT code, r²SCAN single point with band energies, 2 runs (8 atoms, 4×4×4 k-mesh): 6 s (bands at 18 k-points) and 11 s (bands at 62 k-points) on 4 vCPUs (AMD EPYC).", "Our DFT code, HSE06 single point with band energies (8 atoms, 75 k-points, bands at 2 k-points): 27 s on 16 vCPUs (AMD EPYC 9R45).", "Our DFT code, r²SCAN single point with band energies (8 atoms, 5×5×5 k-mesh, bands at 4 k-points): 28 s on 4 vCPUs (AMD EPYC 7R43).", "Our DFT code, r²SCAN DFPT Γ-point phonons, permittivity and Born charges with their ground state (8 atoms, 128 k-points, 9×9×9 k-mesh for the density and further k-points of its own for the field's response): 85 s on 16 vCPUs (Intel Xeon).", "pydefect, finite-size charge corrections, 11 runs: 2 to 3 s each on 4 vCPUs (AMD EPYC), summing to 28 s.", "Its runs, timed or not, include those on the perfect crystal, and any on an element, but not those behind its hull of competing phases."]}}